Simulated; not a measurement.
{"formula": "BaPu2Cl8", "space_group": "Cm", "property": "electric field gradients and quadrupole couplings", "method": {"name": "r²SCAN+U (U = 1 eV on Pu)", "program": "dft", "known_error": "In our tests on 74 crystals, none a known magnet or with a U, 83 quadrupole couplings lay typically 10% from the measured ones, but small ones can be far off, and in four salts with nearly degenerate d orbitals Fe's Mössbauer splittings were mostly 1.6 to 3 times too large."}, "notes": ["The gradients are for atoms at rest. Vzz is the tensor's principal value of largest size. A coupling is the size of eQVzz/h, for the isotope's tabulated quadrupole moment Q (Stone, IAEA, INDC(NDS)-0833, 2021). A site's number counts its element's sites in the structure's order.", "Spin–orbit coupling is left out, which can move the gradients at and beside Pu. In our tests it moved some heavy elements' by next to nothing, and Bi's in Bi₂Se₃ by over half.", "The gradients are those of the magnetic state, whose order, uneven filling of the orbitals or slight distortion can give a site a gradient or an asymmetry that the structure's symmetry forbids. Where it makes a site's atoms differ, the largest is given. An NQR line leaves out the hyperfine field of that order, which would split it.", "The remaining notes are on the crystal's structure and ground state.", "With spin–orbit coupling a gap in r²SCAN+U is usually too narrow, so it needn't be nearer the real one than the gap without.", "r²SCAN+U can choose the wrong magnetic order, or give one to a crystal that really has none."], "caution": "Some of these results are doubtful; see the notes after them.", "values": {"sites": {"Ba": {"Vzz_1e21_V_per_m2": 6.22, "asymmetry": 0.57, "isotope": "137Ba", "quadrupole_coupling_size_MHz": 35.5, "highest_NQR_line_MHz": 18.7}, "Pu": {"Vzz_1e21_V_per_m2": null}, "Cl1": {"Vzz_1e21_V_per_m2": -6.62, "asymmetry": 0.29, "Vzz_axis": "at 80° to its shortest bond (to Pu)", "isotope": "35Cl", "quadrupole_coupling_size_MHz": 13.1, "highest_NQR_line_MHz": 6.63}, "Cl2": {"Vzz_1e21_V_per_m2": -5.99, "asymmetry": 0.41, "Vzz_axis": "at 76° to its shortest bond (to Pu)", "isotope": "35Cl", "quadrupole_coupling_size_MHz": 11.8, "highest_NQR_line_MHz": 6.08}, "Cl3": {"Vzz_1e21_V_per_m2": 6.53, "asymmetry": 0.81, "Vzz_axis": "along c", "isotope": "35Cl", "quadrupole_coupling_size_MHz": 12.9, "highest_NQR_line_MHz": 7.12}, "Cl4": {"Vzz_1e21_V_per_m2": -5.14, "asymmetry": 0.61, "Vzz_axis": "at 84° to its shortest bond (to Pu)", "isotope": "35Cl", "quadrupole_coupling_size_MHz": 10.1, "highest_NQR_line_MHz": 5.38}, "Cl5": {"Vzz_1e21_V_per_m2": 3.44, "asymmetry": 0.82, "Vzz_axis": "at 26° to its shortest bond (to Pu)", "isotope": "35Cl", "quadrupole_coupling_size_MHz": 6.79, "highest_NQR_line_MHz": 3.76}}}, "structure": {"cell": {"a": 8.649, "b": 12.674, "c": 5.429, "beta": 102.84}, "sites": [["Ba", "2a", 0, 0, 0], ["Pu", "4b", 0.0028, 0.3202, 0.5519], ["Cl", "2a", 0.3806, 0, 0.2609], ["Cl", "2a", 0.6176, 0, 0.8532], ["Cl", "4b", 0.0043, 0.2492, 0.0581], ["Cl", "4b", 0.1936, 0.1347, 0.6409], ["Cl", "4b", 0.3104, 0.3675, 0.4742]], "relaxed_in": "r²SCAN+U (U = 1 eV on Pu)", "starting_structure": "a calculated one from the Alexandria database"}, "ground_state": {"method": "r²SCAN+U", "program": "dft", "energy_above_hull_meV_per_atom": 16, "magnetic_order": "ferromagnetic", "kind_of_order_is_decided_in_this_method": false}, "notes_on_the_results": {"notes": ["In 10²¹ V/m², Vzz comes out as −14.6 (asymmetry 0.88) at Pu. That isn't given as a value, since the f shell may be partly filled, and this calculation can't be relied on for which of its orbitals are filled.", "By Löwdin's projections, Cl1's p orbital along the axis of Vzz holds 1.86 electrons, and the two across it 1.77 each on average; Cl2's p orbital along the axis of Vzz holds 1.85 electrons, and the two across it 1.78 each on average; Cl3's p orbital along the axis of Vzz holds 1.74 electrons, and the two across it 1.84 each on average. These counts move charge from anions to cations, so they compare only between sites with like neighbours, and to about 0.03 electron. In our tests an imbalance of under 0.2 electron followed the gradient poorly.", "Where the asymmetry is near 1, Vzz's sign and axis say little.", "The remaining notes are on the crystal's structure and ground state.", "The crystal's relaxation began in space group C2/m with 11 atoms in the primitive cell, and didn't keep that symmetry.", "The ground state's moments on plutonium are the spins alone, without the orbital moments that spin–orbit coupling brings. The real moments on plutonium, and their order, may be quite different, or they may vanish.", "The magnetic order is undecided, since the lowest states are too close to rank with confidence.", "The gap depends on the order: in r²SCAN+U and on the same k-points, another state, with opposed spins and no net moment, has a gap that is 0.06 eV wider.", "The electrons with a U may settle in several states, and this is the lowest that a search found in this cell. An order of f orbitals can distort a crystal far more here than it really does."]}, "run_times": {"this_property": ["r²SCAN+U single point with electric field gradients (11 atoms, 192 k-points, spin-polarised): 2.0 min on 16 vCPUs (Intel Xeon).", "r²SCAN+U single point (11 atoms, 192 k-points, spin-polarised): 83 s on 16 vCPUs (Intel Xeon).", "Together these used 55 vCPU-minutes."]}}